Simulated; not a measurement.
{"formula": "Cr2Fe5", "space_group": "I4/mmm", "property": "Bader charges", "method": {"name": "r²SCAN, with Bader's analysis of the density", "program": "our DFT code", "known_error": "In our tests on over 100 crystals, our DFT code's and VASP's mean charges of an element differed by 0.01 e in the median, and by about 0.3 e at most, in perchlorates, where our DFT code's match a calculation with all the electrons."}, "notes": ["Sites are numbered by element in the order of the structure's list, and are given only where an element's atoms differ by 0.05 e or more.", "A Bader charge is not an oxidation state: in a salt it's usually smaller, and in an alloy it also counts how the atoms share the space.", "Our own script averages the atoms' charges, and gives any maximum of the density on a bond between two like atoms of a non-metal or metalloid to those atoms.", "Electrons between the atoms, as in an electride, count as an atom's unless the density has a maximum there.", "The remaining notes are on the crystal's structure and ground state.", "r²SCAN puts the magnetic metals Cr, Fe and Co too low in energy beside many of their compounds, so one that has been made can seem unstable, most of all where that element is among its competing phases.", "r²SCAN can give a metal moments that are too large, or that the real one lacks, and can choose the wrong order."], "values": {"mean_charges_e": {"Cr": 0.19, "Fe": -0.08}, "charges_of_unlike_sites_e": {"Fe1": 0.04, "Fe2": -0.17, "Fe3": -0.04}, "mean_basin_volumes_Å3": {"Cr": 12.1, "Fe": 12.1}}, "structure": {"cell": {"a": 2.891, "c": 20.229}, "sites": [["Cr", "4e", 0, 0, 0.2866], ["Fe", "2a", 0, 0, 0], ["Fe", "4e", 0, 0, 0.1384], ["Fe", "4e", 0, 0, 0.4296]], "relaxed_in": "r²SCAN", "starting_structure": "a calculated one from the Alexandria database"}, "ground_state": {"method": "r²SCAN", "program": "our DFT code", "energy_above_hull_meV_per_atom": 78, "magnetic_order": "antiferromagnetic"}, "run_times": {"this_property": ["Our DFT code, r²SCAN single point with Bader charges (14 atoms, 576 k-points, spin-polarised): 34 s on 16 vCPUs (AMD EPYC)."]}}